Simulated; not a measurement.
{"formula": "VMo2Cr", "space_group": "F-43m", "property": "relaxed structure and formation energy", "method": {"name": "r²SCAN", "program": "dft", "known_error": "On magnetic metals in our tests, it missed measured formation enthalpies by 0.08 eV per atom and volumes by 2% on average. Its competing phases and elements may have used any of our builds. Put on one zero, their energies agreed within 0.13 meV per atom in nine of ten, but about one magnetic run in fifty ended in another state."}, "notes": ["A learned potential took the relaxation's first steps, and DFT finished it. No distortion of lower symmetry was looked for, except any that an order of spins or orbitals brings, so the crystal may be unstable against one.", "The hull is built from a list of measured and predicted phases of these elements, in the same method. Most of those were relaxed by a learned potential and then loosely by DFT, which in a few left the potential's cell as it was.", "In our tests the cohesive energies of 22 transition metals missed by 0.4 eV per atom on average, and a compound carries its elements' errors in proportion.", "The states at the Fermi level are averaged over about 0.1 eV.", "A label such as Mo1 counts that element's sites, in the structure's order.", "The formation energy is relative to bcc V, bcc Mo and antiferromagnetic bcc Cr.", "Our list of phases has no other structure of this formula, so none was compared.", "r²SCAN puts the magnetic metals Cr, Fe and Co too low in energy beside many of their compounds, so one that has been made can seem unstable, most of all where that element is among its competing phases. In our tests, the formation energies of CoSb, Co₂P, Zr₂Co, HfCo₂, FeGe, FeSi and Cr₃Si lay about 0.1 to 0.2 eV per atom above measured ones, but those of Pt's alloys with Cr or Fe (CrPt₃, FePt, FePt₃ and Fe₃Pt) lay about as far below.", "r²SCAN can give a metal moments that are too large, or that the real one lacks, and can choose the wrong order."], "values": {"formation_energy_eV_per_atom": 0.005, "energy_above_hull_meV_per_atom": 103, "cohesive_energy_eV_per_atom": 4.85, "band_gap_eV": 0.0, "states_at_fermi_level_per_eV_per_atom": 0.52, "unenhanced_sommerfeld_coefficient_mJ_per_K2_per_mol_of_atoms": 1.21, "density_g_per_cm3": 8.59, "volume_Å3_per_atom": 14.25, "magnetic_order": "ferrimagnetic", "kind_of_order_is_decided_in_this_method": true, "net_moment_μB_per_formula_unit": 0.53, "dimensions_of_bonding": 3, "is_polar": false, "nearest_neighbours_Å": {"Mo–Mo": 2.65, "V–Cr": 2.65, "V–Mo": 2.65}, "neighbours": {"V": "10 Mo (4 at 2.65 and 6 at 3.05 Å) and 4 Cr at 2.65 Å", "Mo1": "4 Mo at 2.65 Å, 4 Cr at 2.65 Å and 6 V at 3.05 Å", "Mo2": "4 V at 2.65 Å, 4 Mo at 2.65 Å and 6 Cr at 3.05 Å", "Cr": "4 V at 2.65 Å and 10 Mo (4 at 2.65 and 6 at 3.05 Å)"}, "lowest_mixture_of_other_formulas": [{"formula": "VMo2", "space_group": "I4/mmm", "share_of_atoms": 0.75, "formation_energy_eV_per_atom": -0.131, "structure_is_from": "Alexandria"}, {"formula": "Cr", "share_of_atoms": 0.25}], "energy_above_that_mixture_meV_per_atom": 103}, "structure": {"cell": {"a": 6.11}, "sites": [["V", "4a", 0, 0, 0], ["Mo", "4b", 0.5, 0.5, 0.5], ["Mo", "4c", 0.25, 0.25, 0.25], ["Cr", "4d", 0.75, 0.75, 0.75]], "relaxed_in": "r²SCAN", "before_relaxation": {"source": "a calculated one from the Open Quantum Materials Database", "space_group": "F-43m", "cell": {"a": 6.084}, "sites": [["V", "4a", 0, 0, 0], ["Mo", "4b", 0.5, 0.5, 0.5], ["Mo", "4c", 0.25, 0.25, 0.25], ["Cr", "4d", 0.75, 0.75, 0.75]]}}, "run_times": {"relaxation_and_ground_state": ["The learned potential PET-OMat, first guess at the structure, which DFT may not use (4 atoms): 7 s on 4 vCPUs (AMD EPYC).", "r²SCAN single point, 2 runs (4 atoms, spin-polarised): 11 s (6×6×6 k-mesh) and 31 s (8×8×8 k-mesh, light settings) on 4 vCPUs (Intel Xeon).", "r²SCAN relaxation (4 atoms, 9×9×9 k-mesh, spin-polarised, 7 steps): 17 s on 4 vCPUs (Intel Xeon).", "r²SCAN relaxation (4 atoms, 16×16×16 k-mesh, spin-polarised, 4 steps): 17 s on 16 vCPUs (Intel Xeon).", "r²SCAN single point, 13 runs (light settings): from 10 s (4 atoms, 8×8×8 k-mesh, spin-polarised) to 75 s (16 atoms, 128 k-points, spin-polarised) on 4 vCPUs (Intel Xeon), summing to 6.4 min.", "r²SCAN single point with band energies (4 atoms, 16×16×16 k-mesh, bands at 132 k-points, spin-polarised): 33 s on 4 vCPUs (Intel Xeon).", "Together these used 37 vCPU-minutes."]}}